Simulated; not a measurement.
{"formula": "CsGd(CO3)2", "space_group": "P-1", "property": "dielectric response", "method": {"name": "r²SCAN finite displacements for the vibrations and the Born charges, by forces and Berry phases, and HSE06 perturbation theory for the electronic permittivity, at 0 K, in its magnetic order", "program": "dft", "known_error": "In our tests of this method on magnetic insulators in which HSE06 gave a value, most of them with a U, the electronic permittivity was typically 5% from the measured one (12 crystals, whose mean errors reached 10%), and the static one typically 7% (15, many measured at room temperature, whose mean errors reached 21%)."}, "notes": ["Perturbation theory here doesn't take r²SCAN with spin, so the electronic permittivity is HSE06's, on the same structure.", "The indices and the reflectance, at normal incidence, hold well below the gap and above the vibrations, and the polarisability is by Clausius and Mossotti's relation. A single permittivity is a mean over directions, and the single index and the reflectance follow from the mean electronic permittivity. The principal indices are listed lowest first, and the birefringence is their spread.", "Tensors have x along a and y in the plane of a and b, and a Born tensor is that of the atom at its site's listed position, with a row for each direction of the field. An element's sites are numbered in the structure's order.", "The listed frequencies are harmonic, at Γ and transverse, with each degenerate set given once. Stability away from Γ wasn't calculated.", "The remaining notes are on the crystal's structure and ground state.", "The gap in r²SCAN is typically 20 to 30% too narrow, by our tests.", "r²SCAN can choose the wrong magnetic order, or give one to a crystal that really has none."], "caution": "The crystal's structure or ground state is in some doubt; see the notes after the results.", "values": {"static_permittivity": 7.8, "electronic_permittivity": 2.76, "ionic_permittivity": 5.04, "refractive_index": 1.66, "principal_refractive_indices": [1.629, 1.653, 1.702], "birefringence": 0.073, "reflectance_below_the_gap": 0.062, "electronic_polarisability_Å3_per_formula_unit": 12.6, "static_permittivity_tensor": [[8.07, 0.2, -0.27], [0.2, 7.2, 0.27], [-0.27, 0.27, 8.12]], "electronic_permittivity_tensor": [[2.7, 0.04, -0.03], [0.04, 2.7, 0.03], [-0.03, 0.03, 2.89]], "born_charges_e": [{"site": "Cs1", "mean": 1.41, "tensor": [[1.56, 0.02, -0.07], [-0.06, 1.34, -0.03], [-0.08, -0.01, 1.32]]}, {"site": "Cs2", "mean": 1.4, "tensor": [[1.37, -0.06, 0.03], [-0.02, 1.47, 0.04], [0, 0.01, 1.36]]}, {"site": "Gd1", "mean": 3.98, "tensor": [[3.77, 0.04, 0.16], [0.44, 3.9, -0.05], [0.41, -0.03, 4.28]]}, {"site": "Gd2", "mean": 3.94, "tensor": [[3.85, 0.4, -0.13], [0.17, 3.86, 0.17], [-0.08, 0.18, 4.11]]}, {"site": "C1", "mean": 2.21, "tensor": [[2.53, -0.52, 0.29], [-0.45, 0.8, 0.79], [0.41, 0.94, 3.3]]}, {"site": "C2", "mean": 2.28, "tensor": [[1.76, 0.71, -1.3], [0.78, 2.43, 0.33], [-1.5, 0.4, 2.66]]}, {"site": "C3", "mean": 2.11, "tensor": [[2.6, -0.45, 0.27], [-0.24, 0.96, -1.2], [-0.03, -1.1, 2.76]]}, {"site": "C4", "mean": 2.29, "tensor": [[0.38, 0.43, -0.15], [-0.01, 3.45, 0.6], [-0.34, 0.14, 3.05]]}, {"site": "O1", "mean": -1.62, "tensor": [[-2.06, 0.4, 0.49], [0.28, -1.05, -0.56], [0.38, -0.68, -1.75]]}, {"site": "O2", "mean": -1.71, "tensor": [[-1.22, -0.06, 0.36], [-0.11, -1.97, -0.85], [0.43, -0.98, -1.93]]}, {"site": "O3", "mean": -1.7, "tensor": [[-1.29, 0.12, -0.59], [0.03, -0.96, -0.29], [-0.69, -0.22, -2.84]]}, {"site": "O4", "mean": -1.56, "tensor": [[-1.47, -0.43, 0.36], [-0.59, -1.89, -0.07], [0.41, -0.06, -1.31]]}, {"site": "O5", "mean": -1.68, "tensor": [[-1.57, -0.49, 0.96], [-0.41, -1.48, 0.48], [1.03, 0.6, -1.99]]}, {"site": "O6", "mean": -1.56, "tensor": [[-1.95, 0.18, -0.38], [0.25, -1.08, -0.22], [-0.43, -0.24, -1.66]]}, {"site": "O7", "mean": -1.54, "tensor": [[-2.0, 0.15, 0.05], [0.09, -0.95, 0.58], [0.1, 0.55, -1.68]]}, {"site": "O8", "mean": -1.71, "tensor": [[-1.07, -0.39, 0.27], [-0.27, -2.13, 0.41], [0.25, 0.42, -1.92]]}, {"site": "O9", "mean": -1.58, "tensor": [[-0.86, -0.2, 0.17], [-0.07, -1.59, -0.33], [0.25, -0.23, -2.28]]}, {"site": "O10", "mean": -1.53, "tensor": [[-1.4, 0.01, 0.1], [-0.05, -1.14, 0.69], [0.17, 0.66, -2.04]]}, {"site": "O11", "mean": -1.74, "tensor": [[-0.8, -0.33, -0.2], [-0.2, -2.83, -1.15], [-0.15, -1.0, -1.6]]}, {"site": "O12", "mean": -1.7, "tensor": [[-2.13, 0.48, -0.7], [0.44, -1.12, 0.66], [-0.54, 0.64, -1.84]]}], "infrared_active_frequencies_cm-1": [51, 52, 62, 69, 78, 84, 92, 99, 115, 121, 130, 138, 149, 156, 160, 173, 179, 187, 196, 199, 203, 206, 215, 222, 223, 232, 240, 253, 258, 260, 271, 285, 305, 665, 668, 672, 686, 732, 739, 743, 758, 846, 849, 852, 856, 1077, 1088, 1091, 1105, 1379, 1394, 1403, 1407, 1473, 1485, 1507, 1546], "permittivity_that_each_adds": [0.15, 0.13, 0.26, 0.02, 0.14, 0.09, 0.01, 0.27, 0.07, 0.04, 0.08, 0.19, 0.04, 0.8, 0.21, 0.08, 0.13, 0.14, 0.17, 0.14, 0.23, 0.18, 0.19, 0.07, 0.14, 0.08, 0.02, 0.07, 0.17, 0.15, 0.07, 0.12, 0.01, 0.0, 0.0, 0.0, 0.0, 0.0, 0.01, 0.0, 0.0, 0.01, 0.0, 0.01, 0.0, 0.0, 0.0, 0.0, 0.0, 0.06, 0.02, 0.05, 0.03, 0.08, 0.04, 0.03, 0.02], "other_optical_frequencies_cm-1": [53, 60, 61, 62, 70, 75, 88, 92, 101, 107, 117, 126, 129, 141, 144, 151, 155, 161, 172, 177, 184, 190, 195, 206, 211, 216, 223, 232, 237, 250, 253, 257, 270, 276, 291, 318, 669, 674, 677, 687, 738, 743, 745, 749, 846, 849, 852, 855, 1083, 1092, 1094, 1111, 1385, 1411, 1420, 1436, 1469, 1496, 1517, 1595], "highest_polar_longitudinal_frequency_cm-1": 1596}, "structure": {"cell": {"a": 8.457, "b": 8.775, "c": 8.808, "alpha": 98.64, "beta": 96.65, "gamma": 115.4}, "sites": [["Cs", "2i", 0.2402, 0.1888, 0.0271], ["Cs", "2i", 0.2433, 0.0301, 0.5408], ["Gd", "2i", 0.2415, 0.714, 0.0425], ["Gd", "2i", 0.2607, 0.5213, 0.5482], ["C", "2i", 0.0038, 0.7231, 0.7129], ["C", "2i", 0.0269, 0.2956, 0.7886], ["C", "2i", 0.4141, 0.5997, 0.2664], ["C", "2i", 0.4554, 0.8578, 0.7596], ["O", "2i", 0.0473, 0.6269, 0.6171], ["O", "2i", 0.065, 0.4279, 0.9009], ["O", "2i", 0.0937, 0.7989, 0.8525], ["O", "2i", 0.1056, 0.8467, 0.2059], ["O", "2i", 0.1177, 0.3056, 0.6823], ["O", "2i", 0.1352, 0.261, 0.3396], ["O", "2i", 0.2746, 0.6181, 0.2934], ["O", "2i", 0.3902, 0.7251, 0.824], ["O", "2i", 0.4448, 0.8239, 0.6109], ["O", "2i", 0.4628, 0.6252, 0.137], ["O", "2i", 0.4737, 0.9878, 0.1599], ["O", "2i", 0.495, 0.5575, 0.3726]], "relaxed_in": "r²SCAN", "starting_structure": "a calculated one from the Materials Project"}, "ground_state": {"method": "r²SCAN", "program": "dft", "energy_above_hull_meV_per_atom": 0, "magnetic_order": "ferrimagnetic", "kind_of_order_is_decided_in_this_method": false}, "notes_on_the_results": {"notes": ["Of the 5.04 that the ions add to the mean permittivity, 0.80 comes from the vibration at 156 cm⁻¹ (kinetic energy 70% O, 15% Gd and 12% C). The lowest vibration that adds 0.1 or more is at 51 cm⁻¹ (83% Cs), and adds 0.15. The polar vibrations' mean frequency, weighted by what each adds and taken over inverse squares, is 119 cm⁻¹.", "The lowest optical vibration's kinetic energy is 83% Cs, and the highest one's 71% C and 29% O.", "The structure's symmetry forbids piezoelectricity.", "For comparison, the crystal was relaxed again and calculated wholly in PBEsol. Its volume there is 1.6% smaller. Its gap on the k-mesh is then 3.14 eV. That gives a mean electronic permittivity of 3.11 and a static one of 8.69, with the lowest vibration at 48 cm⁻¹. That relaxation, and any run in PBEsol with phonons or Berry phases, count in this record's times, but not in its values.", "The remaining notes are on the crystal's structure and ground state.", "The magnetic order is undecided, since the lowest states are too close to rank with confidence. Its opposed Gd moments are equal, as in an antiferromagnet, and it counts as ferrimagnetic only because no symmetry relates their sites."]}, "run_times": {"this_property": ["r²SCAN finite-difference Γ-point phonons with their ground state (40 atoms, 18 k-points, spin-polarised): 60 min on 16 vCPUs (Intel Xeon).", "r²SCAN single point with Berry-phase polarisation, 121 runs (40 atoms, 3×3×3 k-mesh, spin-polarised): 22 s to 2.4 min each on 16 vCPUs, summing to 2.0 h.", "HSE06 single point (40 atoms, 8 k-points, spin-polarised): 73 s on 16 vCPUs (Intel Xeon).", "HSE06 DFPT permittivity and Born charges with their ground state (40 atoms, 8 k-points, further k-points of its own for the field's response, spin-polarised): 15 min on 32 vCPUs (Intel Xeon).", "PBEsol single point, 2 runs (40 atoms, spin-polarised): 21 s (18 k-points) and 97 s (96 k-points) on 16 vCPUs (Intel Xeon).", "PBEsol relaxation (40 atoms, 18 k-points, spin-polarised, 6 steps): 20 s on 16 vCPUs (AMD EPYC).", "PBEsol single point with band energies, 2 runs (40 atoms, 96 k-points, spin-polarised): 1.9 min (bands at 53 k-points) and 2.2 min (bands at 109 k-points) on 16 vCPUs (Intel Xeon).", "PBEsol DFPT Γ-point phonons, permittivity and Born charges with their ground state (40 atoms, 18 k-points, further k-points of its own for the field's response, spin-polarised): 8.5 min on 16 vCPUs (Intel Xeon).", "Together these used 61 vCPU-hours."]}}